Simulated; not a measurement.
{"property": "core-level binding energies and their shifts (XPS)", "surface": "Si(100)-(2×1), with one NH₂ and one H on each dimer, and every NH₂ on the same side of the row", "species": "F2 (fluorine), after a reaction on the surface. It is split into 2 × F (bonded to the surface's Si). Within the adsorbate 1 F–F bond opened. Within the slab 1 Si–Si bond opened.", "structure_from": "r²SCAN+rVV10 in our DFT code relaxed it, after a search with a learned potential. That search was for the whole adsorbate and met this product on the way, so other products may lie lower, and the barrier to it wasn't calculated. In that functional it lies at -8.27 eV from the clean slab and the free adsorbate.", "series": ["Core levels of the products of the adsorption of fluorinating gases on Si(100)-(2×1), with one NH₂ and one H on each dimer, and every NH₂ on the same side of the row, changing the gas", "Core levels of the products of the adsorption of F2 on Si(100), changing how the surface is ended"], "slab": "The slab was cut from the bulk crystal, with 7 atomic layers and an H-capped back. The lowest 2 layers and their H are held. The top's arrangement is the lowest in DFT of several that annealing with the learned potential PET-MAD-S proposed. Here its cell has 56 Si, 28 H, 4 N and 2 F in all, on 1.18 nm², which makes 0.85 of the added species per nm².", "definition": "A binding energy is the energy that takes one electron out of that atom's core shell, with the other electrons relaxed and the nuclei held, as in the main line of an X-ray photoelectron spectrum (XPS). It counts from the clean face's vacuum level, with the substrate's own lines held where they are on the clean face, as spectra are aligned in practice. A measured spectrum counts from the sample's Fermi level, and so lies several eV lower, so it's the distances between the lines here, the substrate's included, that compare with one. A shift is this line less the other, so that a positive one is a higher binding energy. Its initial-state part is the change in the depth of the shell's Kohn–Sham level without a hole, and its final-state part is the rest, which is negative where the hole is better screened. Satellites, multiplets and vibrations are left out.", "method": "Plane-wave PAW DFT in VASP 6.6.1, in r²SCAN, HSE06 and PBEsol, all on that one structure, with a cutoff of 450 eV, real-space projectors, Gaussian smearing of 0.05 eV, a shifted 2×2 mesh, and the Coulomb kernel cut off across the vacuum. The PAW files are Si_GW, H, N_GW and F. Each energy is the difference of two self-consistent total energies, with and without the hole (ΔSCF). The hole is spherical and has no spin, and the rest of the core is frozen. The runs have no spin. The electron leaves the slab. Our own classical correction turns the thin slab, with a hole in every cell, into a thick solid with one hole. It treats the hole as a charge in a layered dielectric (after Komsa and Pasquarello, Phys. Rev. Lett. 110, 095505, 2013), whose permittivity is the slab's own answer to a field in r²SCAN. With a hole the bands' fillings are held, with few or no empty bands, so VASP's warnings of too few bands and of their order are expected. The energy is minimised until a step gains under 3 meV, or for at most 16 steps (twice, if those still gain over 30), in PBEsol from the ground state's orbitals, and then in each other functional from the last one's. That aims at the state which grows out of the ground state, though where the hole pulls an empty level down, electrons can drift into it. HSE06 took one point of that mesh, plus r²SCAN's change from there to the whole mesh. Charges are Bader's, from critic2, and count the hole's own. They're only a rough guide to a shift, since a hole makes its atom's basin swell, and the border between two atoms of one element moves easily. So a species' gain of Bader electrons overstates what the hole draws from the slab, most of all where its atom is bonded to the surface. A bond here is a distance within about 0.4 Å of the sum of two covalent radii.", "scale": "The calculation gives only differences, so each functional is made to match one measured line of each element, which no shift depends on: F 1s at 694.31 eV in HF gas (as given by Beach, 1985); Si 2p3/2 at 107.1 eV in SiH4 gas (our estimate from the 107.3 eV that Ozaki et al., 2016 give for Si 2p, which we take for the doublet's centre).", "known_errors": "Our lab check was on bare and ended faces of Si, Ge, diamond and SiC, small organic molecules on Si and Ge, and bare III–V faces. r²SCAN missed 31 measured shifts between two lines of one element in one sample by 0.12 eV on average, or 25% of their mean size (HSE06 by 0.12 eV and PBEsol by 0.14 eV), and by 0.6 at most, and had the right sign in 24 of the 25 of 0.2 eV or more. It missed 6 distances between lines of unlike elements by 0.17 eV on average, or 0.06% (HSE06 by 0.16 eV and PBEsol by 0.24 eV), and by 0.3 at most. In a change of those from one species or surface to another it missed by 0.23 eV, or 25% of the changes' mean size. That met our own marks. On the molecules by which we chose the PAW files, r²SCAN's shifts differed on average from those of all-electron PySCF, whose whole core relaxes, by 0.03 eV for F (3%; 8 molecules; 0.01 eV in the final-state part alone) and 0.18 eV for Si (7%; 6 molecules; 0.11 eV in the final-state part alone). In tests on a few insulators and semiconductors, a line moved by 0.03 eV on average and 0.16 at most with the holes twice as far apart, at the same coverage (21 holes, in PBEsol); by 0.03 eV on average and 0.10 at most with a thicker slab (9 holes, in PBEsol); by 0.01 eV on average and 0.08 at most with a finer k-mesh (15 holes, in PBEsol); by 0.03 eV on average and 0.13 at most with a cutoff of 600 eV and exact projectors (9 holes, in r²SCAN). No shift of a surface species from a free molecule was checked against measurements, and such a one also has the error of the face's vacuum level. The lines are for this coverage, and include the field of the species in the other cells. In three PBEsol tests outside metals, a quarter of the coverage moved a line by 0.14 to 0.37 eV, or 14 to 27% of the species' change to the vacuum level. A line also depends on its structure: bonds 0.02 Å shorter moved one molecule's Hf 4f by 0.22 eV.", "substrate": {"about": "Its own lines are of a hole on one atom near the clean slab's middle, which is only 6 Å under its outermost atoms, moved by their initial-state shifts to the mean of that element's atoms there.", "binding_energy_eV": {"Si 2p3/2": {"r²SCAN": 103.25, "HSE06": 103.36, "PBEsol": 103.39}}, "standard_deviation_of_those_atoms'_levels_in_r²SCAN_eV": {"Si": 0.16}, "electronic_permittivity_in_the_slab's_middle_in_r²SCAN": 11.0, "change_of_the_vacuum_level_from_the_clean_face's_in_r²SCAN_eV": 0.1}, "lines": [{"line": "F 1s", "atom": "F1", "which_is": "F, bonded to Si of the surface", "atoms_like_it_with_itself": 2, "bond_lengths_ang": {"surface Si": [1.61]}, "height_over_the_clean_face's_outermost_heavy_atom_ang": -0.1, "binding_energy_eV": {"r²SCAN": 689.92, "HSE06": 689.84, "PBEsol": 689.84}, "shifts": [{"from": "free F2's F bonded to F", "eV": {"r²SCAN": -6.83, "HSE06": -6.89, "PBEsol": -7.0}, "initial-state_part_in_r²SCAN_eV": -3.79, "final-state_part_in_r²SCAN_eV": -3.04}], "in_r²SCAN": {"bader_charge_without_and_with_the_hole_e": [-0.85, -0.05], "species'_gain_of_bader_electrons_with_the_hole": 0.21, "correction_for_the_hole's_images_already_included_eV": 2.58}}, {"line": "Si 2p3/2", "atom": "Si2", "which_is": "surface Si bonded to H and 2 Si, and to F of the species", "atoms_like_it_with_itself": 1, "bond_lengths_ang": {"H": [1.5], "Si": [2.35, 2.35], "species F": [1.61]}, "height_over_the_clean_face's_outermost_heavy_atom_ang": -1.6, "binding_energy_eV": {"r²SCAN": 104.7, "HSE06": 104.8, "PBEsol": 104.66}, "shifts": [{"from": "the substrate's own line", "eV": {"r²SCAN": 1.45, "HSE06": 1.44, "PBEsol": 1.27}, "initial-state_part_in_r²SCAN_eV": 0.8, "final-state_part_in_r²SCAN_eV": 0.65}], "in_r²SCAN": {"bader_charge_without_and_with_the_hole_e": [1.35, 0.51], "correction_for_the_hole's_images_already_included_eV": 2.35}}, {"line": "Si 2p3/2", "atom": "Si3", "which_is": "surface Si bonded to N and 2 Si, and to F of the species", "atoms_like_it_with_itself": 1, "bond_lengths_ang": {"N": [1.7], "Si": [2.34, 2.34], "species F": [1.62]}, "height_over_the_clean_face's_outermost_heavy_atom_ang": -1.6, "binding_energy_eV": {"r²SCAN": 104.88, "HSE06": 104.96, "PBEsol": 104.82}, "shifts": [{"from": "the substrate's own line", "eV": {"r²SCAN": 1.64, "HSE06": 1.6, "PBEsol": 1.43}, "initial-state_part_in_r²SCAN_eV": 0.84, "final-state_part_in_r²SCAN_eV": 0.8}], "in_r²SCAN": {"bader_charge_without_and_with_the_hole_e": [1.5, 0.79], "correction_for_the_hole's_images_already_included_eV": 2.37}}], "agreement_of_the_functionals": {"shifts_whose_sign_they_agree_on": 3, "shifts_whose_sign_they_disagree_on": 0, "their_mean_span": "0.18 eV, or 6% of the shifts' mean size"}, "clean_face's_top_atoms'_binding_energies_in_r²SCAN_eV": ["Si bonded to N and 3 Si, 1.7 Å deep: 103.94", "Si bonded to H and 3 Si, 1.7 Å deep: 103.53", "Si bonded to 4 Si, 2.9 Å deep: 103.11"], "structure": {"about": "In Å, with z along the outward normal. The atoms with lines are numbered, and the rest of the species and the slab's nearest atoms follow.", "cell_ang": [[10.872, 0.0, 0.0], [0.0, 10.872, 0.0], [0.0, 0.0, 22.0]], "atoms": ["F1 0.00 0.00 0.00", "Si2 0.23 -0.22 -1.58", "Si3 -2.73 2.74 -1.56", "F -1.74 1.76 -0.73", "H 1.29 -1.28 -1.57", "N -3.68 3.66 -0.50", "Si -4.11 1.35 -2.83", "Si -1.33 4.13 -2.83", "Si 1.29 1.48 -2.81", "Si -1.46 -1.28 -2.81", "H -4.60 3.38 -0.19", "H -3.43 4.58 -0.15", "H 2.28 -1.96 0.24", "Si -0.06 -2.70 -4.11", "Si 2.70 0.08 -4.11"]}, "run_times": ["the ground state of a slab in VASP, in PBEsol and then r²SCAN, with its answer to a field (90 atoms): 448 s on 16 vCPUs (AMD EPYC).", "the ground state of a slab in VASP, in PBEsol and then r²SCAN and then HSE06 (90 atoms): 615 s on 16 vCPUs (AMD EPYC).", "a core hole of a slab in VASP, in PBEsol and then r²SCAN, 3 runs (90 atoms): 220 to 253 s each on 16 vCPUs (AMD EPYC, Intel Xeon).", "a core hole of a slab in VASP, in PBEsol and then r²SCAN and then HSE06, 3 runs (90 atoms): 292 to 468 s each on 16 vCPUs (AMD EPYC)."]}